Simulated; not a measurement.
{"formula": "ZnSiN2", "space_group": "Pna2_1", "property": "vacancy", "of": {"defect": "Si vacancy", "charge": 0}, "method": {"name": "r²SCAN supercell, relaxed in a fixed cell", "program": "dft", "known_error": "In 25 pure metals the vacancy's energy was 0.3 eV from the measured one on average and up to 1.1 eV off, and five vacancies other than O's in compounds with a gap were 0.2 to 1.1 eV too low; no alloy or metallic compound was checked, and of magnetic compounds only two oxides, whose O vacancies were 0.3 and 0.9 eV too high."}, "notes": ["It is in a supercell of 128 atoms that repeats every 11.8 Å.", "In the compound the chemical potential of Si is at most its element's, and wherever it is lower, the vacancy costs less by as much.", "Only the neutral defect was calculated, though in a crystal with a gap a charged one may cost less.", "The remaining notes are on the crystal's structure and ground state.", "The gap in r²SCAN is typically 20 to 30% too narrow, by our tests."], "caution": "Some of these results are doubtful; see the notes after them.", "values": {"formation_energy_with_its_atom_put_in_its_element_eV": 11.03, "the_same_with_no_atom_moved_eV": 12.26, "element_as": "Si (space group Fd-3m)", "change_of_net_moment_muB": 0.0}, "structure": {"cell": {"a": 5.235, "b": 6.254, "c": 5.022}, "sites": [["Zn", "4a", 0.0836, 0.1245, 0], ["Si", "4a", 0.0727, 0.6251, 0.001], ["N", "4a", 0.0555, 0.5988, 0.3469], ["N", "4a", 0.1077, 0.1519, 0.4055]], "relaxed_in": "r²SCAN", "starting_structure": "a calculated one from the Materials Project"}, "ground_state": {"method": "r²SCAN", "program": "dft", "energy_above_hull_meV_per_atom": 0, "magnetic_order": "none"}, "notes_on_the_results": {"notes": ["Relaxing moves the nearest atoms: 4 N by 0.22 to 0.32 Å outwards.", "Some of its spins oppose each other, with up to 0.5 μB on one atom. The crystal's gap in r²SCAN is 3.87 eV, and the vacancy leaves 2.0 empty states in it, about 1.4 eV above the valence band, and 2.0 empty states in it, about 1.8 eV above the valence band.", "Many real oxides, nitrides and halides trap a hole on one or two anions beside a cation's vacancy, and a functional without exact exchange tends to spread it. So such a vacancy's empty levels may lie much deeper in the gap, and nothing here shows that it is a shallow acceptor.", "A learned potential (PET-OMat) gave DFT its first guess. It also pushed the atoms around this vacancy to look for other minima, and the lowest that it reached in that way led DFT to a higher form. From the undistorted crystal, DFT reached the same energy. Six further starting structures for DFT had a new bond or two between the vacancy's anions. Those gave no clearly lower form. The potential also relaxed nearby atoms of other elements into the empty site. Only its lowest result was a further starting structure for DFT, with one Zn moved in from 4.3 Å away, though the nearest Zn lies at 3.0 Å. That gave no clearly lower form. No run began with a new bond between the anions around the site that the Zn left, which might lower the form with the moved Zn. Also relaxed: the same site from a pushed guess, 0.52 eV higher (its largest move is N's 0.95 Å, its shortest new contact is N–N at 1.26 Å and its highest filled level lies about 1.4 eV above the valence band); the same site from a starting structure with bonded anions, 0.81 eV higher (its largest move is N's 1.92 Å, its shortest new contact is N–N at 1.30 Å and its highest filled level lies about 0.9 eV above the valence band); the same site from a starting structure with bonded anions, 0.87 eV higher (its largest move is N's 1.38 Å, its shortest new contact is N–N at 1.50 Å and its highest filled level lies about 1.2 eV above the valence band); the same site from a starting structure with another element's atom in the empty site, 0.95 eV higher; the same site from a starting structure with bonded anions, 1.19 eV higher."]}, "run_times": {"this_property": ["The learned potential PET-OMat, relaxations of a supercell with a vacancy (127 atoms, 1 defect position): 1.8 min on 16 vCPUs (AMD EPYC).", "r²SCAN relaxation in a fixed cell, 18 runs (4 k-points): from 35 s (127 atoms, 5 steps) to 5.0 min (127 atoms, spin-polarised, 9 steps) on 16 vCPUs, summing to 23 min.", "r²SCAN single point, 26 runs (127 atoms, spin-polarised): from 38 s (4 k-points) to 1.8 min (16 k-points) on 16 vCPUs (AMD EPYC), summing to 22 min.", "r²SCAN single point, 7 runs: from 12 s (16 atoms, 32 k-points) to 10 min (127 atoms, 4 k-points, spin-polarised) on 4 vCPUs (Intel Xeon), summing to 40 min.", "Together these used 15 vCPU-hours.", "Its runs, timed or not, include those on the perfect crystal, but not any shared ones behind its element's energy.", "Besides those, the learned potential PET-OMat, relaxations with an atom of another element moved into the empty site: 21 min on 16 vCPUs (AMD EPYC), for 64 vacancies at once."]}}